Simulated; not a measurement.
{"formula": "Ta4Pt5Ge5", "space_group": "I-4", "property": "Bader charges", "method": {"name": "r²SCAN, with Bader's analysis of the density", "program": "our DFT code", "known_error": "In our tests on over 100 crystals, our DFT code's and VASP's mean charges of an element differed by 0.01 e in the median, and by about 0.3 e at most, in perchlorates, where our DFT code's match a calculation with all the electrons."}, "notes": ["Sites are numbered by element in the order of the structure's list, and are given only where an element's atoms differ by 0.05 e or more.", "A Bader charge is not an oxidation state: in a salt it's usually smaller, and in an alloy it also counts how the atoms share the space.", "Our own script averages the atoms' charges, and gives any maximum of the density on a bond between two like atoms of a non-metal or metalloid to those atoms.", "The values leave out spin–orbit coupling.", "The remaining notes are on the crystal's structure and ground state.", "In an intermetallic compound, boride, carbide or silicide of a transition metal, the gap in r²SCAN can be too wide as well as too narrow."], "values": {"mean_charges_e": {"Ta": 1.67, "Pt": -1.48, "Ge": 0.15}, "charges_of_unlike_sites_e": {"Pt1": -1.69, "Pt2": -1.43, "Ge1": 0.05, "Ge2": 0.17}, "mean_basin_volumes_Å3": {"Ta": 14.3, "Pt": 24.2, "Ge": 18.3}}, "structure": {"cell": {"a": 9.462, "c": 6.032}, "sites": [["Ta", "8g", 0.0993, 0.2002, 0.25], ["Pt", "2a", 0, 0, 0], ["Pt", "8g", 0.1057, 0.7111, 0.4851], ["Ge", "2c", 0, 0.5, 0.25], ["Ge", "8g", 0.0914, 0.216, 0.754]], "relaxed_in": "r²SCAN", "starting_structure": "a calculated one from the Open Quantum Materials Database"}, "ground_state": {"method": "r²SCAN", "program": "our DFT code", "energy_above_hull_meV_per_atom": 0, "magnetic_order": "none"}, "run_times": {"this_property": ["Our DFT code, r²SCAN single point with Bader charges (14 atoms, 160 k-points): 2.0 min on 4 vCPUs (Intel Xeon)."]}}